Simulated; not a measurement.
{"fragment": "AlCl2I", "formula": "AlCl2I", "face": "IrAl(110)", "about": "Part of a network of reactions for the thermal atomic layer deposition of IrAl on itself. The slab was cut from the crystal at rev-vdW-DF2's lattice (a = 3.006 Å), and is 6.5 Å thick, with its lowest 50% of atoms held and Al and Ir outermost. In rev-vdW-DF2 it had the lowest surface energy, by only 1 to 3%, of 8 endings of 5 low-index faces that aren't polar, each in its smallest cell, at chemical potentials midway between those of the film's equilibria with its two neighbouring solids. In rev-vdW-DF2's tests of this slab with Cl, CO and an adatom, a finer k-mesh than the energies' moved an energy of adsorption by up to 0.04 eV (2.2%), a wider cell (where the site was the same) by 0.02 eV (1.0%), and more held layers by 0.08 eV (4.1%), where the percentages are of those energies' mean size.", "method": "Plane-wave PAW DFT. rev-vdW-DF2 made the structures and vibrations, from starts that learned potentials proposed, and r²SCAN+rVV10, optB88-vdW and RPBE are single points on those structures. optB88-vdW is close kin to rev-vdW-DF2, so their agreement shows little, and RPBE has no dispersion, so it binds large fragments too weakly. A star marks what is adsorbed. Each fragment is alone in its cell on a clean face, where a film that grows is crowded and rough. Energies are electronic, with no zero-point energy unless they say so. The slab is Al32Ir32, with its lowest 32 atoms held, in a cell of 1.02 nm² by 22.5 Å, with a dipole correction. Its k-mesh is 2×2 shifted for structures and 3×3 for energies, which are extrapolated from a Gaussian smearing of 0.2 eV. Each energy had a search for lower electronic states. rev-vdW-DF2's also tested for a magnet, and the other methods have spin only where it found one. Free molecules and solids were relaxed in rev-vdW-DF2 too, in cells and meshes of their own, and each method has one cutoff for them and the slab. Atoms count as bonded within 1.22 times the sum of their covalent radii plus 0.1 Å, and hollows of different stacking aren't told apart. Wavenumbers are with the slab held still, so by the reduced mass the stretch of a bond to one of its atoms is too low, by up to about half where that atom is much the lighter.", "search": "The learned potential PET-MAD relaxed 112 starts, which were made by docking it at random sites. It then tried 64 changes to the lowest. Another learned potential relaxed 144 more starts. DFT relaxed 5 of the proposed structures.", "known_errors": ["Against 9 binding energies of H, O and small molecules on Ru, Rh and Ir, derived from measurements, the mean absolute error was 0.33 eV (29% of the mean size) in rev-vdW-DF2, 0.49 (43%) in r²SCAN+rVV10, 0.33 (29%) in optB88-vdW and 0.29 (25%) in RPBE. In rev-vdW-DF2, all of them were too strong. RPBE's error is mostly that of NH₃ and two alkanes, which it binds too weakly or not at all. In rev-vdW-DF2, 7 differences between them of over 0.2 eV (0.61 on average) were 25% off, and 100% had the right sign. So rev-vdW-DF2 missed our pass mark (0.2 eV and 25%, with differences under 50% off and 85% right in sign). Trends between faces are barely tested. No measured case had a halogen, a precursor or a large ligand, or was on Mo or a compound.", "In all 26 whole reactions that were checked against tabulated enthalpies (of metal halides, carbonyls and RuO₄), all four methods put the way from the gaseous precursor to the film too far uphill, by a mean 1.6 to 1.9 eV a molecule (47% to 57% of the mean size). Their spread doesn't show this error, and how it's shared among the steps is unknown.", "A random 75 early fragments were searched again, about three times as hard and from another seed. In rev-vdW-DF2 that found a state over 0.1 eV lower (3% of a mean formation energy) in 6 of them, by at most 0.8 eV. The larger ones among them had had about 50 to 65 starts on PET-MAD, where later ones have 112."], "first_starts_that_became_something_else_on_PET-MAD": {"AlCl2* + I*": 36, "AlClI* + Cl*": 3}, "adsorption_energy_eV": {"reaction": "AlCl2I(g) → AlCl2I*", "rev-vdW-DF2": -2.71, "r²SCAN+rVV10": -3.03, "optB88-vdW": -2.64, "RPBE": -1.57, "range": "1.46 eV, 59% of their mean size (0.39 eV without RPBE)", "signs": "agree"}, "formation_energy_eV": {"reaction": "Al(solid) + 2 HCl(g) + HI(g) → AlCl2I* + 1.5 H2(g)", "rev-vdW-DF2": -5.61, "r²SCAN+rVV10": -6.05, "optB88-vdW": -5.81, "RPBE": -4.38, "range": "1.67 eV, 31% of their mean size (0.44 eV without RPBE)", "signs": "agree"}, "desorption": {"about": "Whole, by detailed balance with an ideal gas, assuming that every collision sticks with no barrier, on 15 sites a nm². It may react sooner. The adsorbate's atoms vibrate harmonically on a rigid slab, with imaginary modes and those under 50 cm⁻¹ raised to that, which understates the entropy of what is loosely bound.", "°C": [200, 300, 400], "rev-vdW-DF2_zero_point_change_on_adsorbing_eV": 0.01, "free_energy_of_adsorption_at_10_Pa_eV": {"rev-vdW-DF2": [-1.38, -1.12, -0.86], "r²SCAN+rVV10": [-1.7, -1.44, -1.18], "optB88-vdW": [-1.32, -1.05, -0.79], "RPBE": [-0.24, 0.02, 0.28]}, "log10_rate_constant_per_s": {"rev-vdW-DF2": [-11.0, -6.2, -2.8], "r²SCAN+rVV10": [-14.4, -9.0, -5.2], "optB88-vdW": [-10.3, -5.6, -2.3], "RPBE": [1.1, 3.9, 5.8], "range": [15.5, 12.9, 11.0], "range_without_RPBE": [4.1, 3.4, 2.9]}}, "in_rev-vdW-DF2": {"bonded": "Al to 1 Al and 1 Ir; Cl to 1 Ir; I to 1 Al and 1 Ir", "bonds_to_the_slab_Å": {"Al1–Ir(s)": [2.4], "Al1–Al(s)": [3.05], "Cl3–Ir(s)": [2.57], "I4–Ir(s)": [2.77], "I4–Al(s)": [3.08]}, "own_bonds_Å": {"Al1–Cl2": 2.12, "Al1–Cl3": 2.29, "Al1–I4": 3.0}, "bader_charge_e": 0.27, "bader_charges_e": {"Al1": 2.1, "Cl2": -0.8, "Cl3": -0.67, "I4": -0.36}, "work_function_eV": {"clean": 5.22, "with_it": 5.51}, "d_band_centre_of_the_bonded_atoms_when_clean_eV": -1.69, "largest_move_of_a_slab_atom_Å": 0.17, "wavenumbers_cm-1": "23 49 54 68 82 107 113 145 177 226 343 533", "poses_and_their_eV_above_it_on_the_structures_mesh": [["Al to 1 Al and 1 Ir; Cl to 1 Ir; I to 1 Al and 1 Ir", 0.0], ["Al to 1 Al and 1 Ir; Cl to 1 Al; I to 1 Ir", 0.11], ["Al to 1 Al and 1 Ir; Cl to 1 Al; I to 1 Ir", 0.15], ["Al to 2 Al and 1 Ir; Cl to 1 Ir; I to 1 Ir", 0.2]], "structure_Å": "Al1 0.00 0.00 2.13; Cl2 -0.11 -1.04 3.97; Cl3 1.50 1.71 2.40; I4 -2.50 1.64 2.41; Al(s) -0.83 1.83 -0.17; Ir(s) 0.05 -0.63 -0.19; Ir(s) 1.81 1.80 -0.15; Ir(s) -3.43 1.85 -0.18"}, "run_times": ["a search for a fragment's poses with the learned potential PET-MAD (68 atoms): 264 s on 16 vCPUs (AMD EPYC).", "relaxations with a learned potential, and not DFT (68 atoms): 19 s on one shared H100.", "rev-vdW-DF2 relaxation of a slab, 6 runs (64 to 68 atoms): 18 to 80 s each on 16 vCPUs (AMD EPYC, Intel Xeon).", "rev-vdW-DF2 single point on a slab, with a search for lower electronic states, 3 runs (64 to 68 atoms): 18 to 628 s each on 16 vCPUs (AMD EPYC, Intel Xeon).", "r²SCAN+rVV10 single point on a slab, with a search for lower electronic states, 2 runs (64 to 68 atoms): 67 to 221 s each on 16 vCPUs (AMD EPYC, Intel Xeon).", "optB88-vdW single point on a slab, with a search for lower electronic states, 2 runs (64 to 68 atoms): 24 to 28 s each on 16 vCPUs (AMD EPYC).", "RPBE single point on a slab, with a search for lower electronic states, 2 runs (64 to 68 atoms): 18 to 27 s each on 16 vCPUs (AMD EPYC).", "rev-vdW-DF2 force constants of an adsorbate by finite differences in the DFT code (68 atoms): 357 s on 16 vCPUs (Intel Xeon)."]}